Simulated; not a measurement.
{"formula": "Y3Pd12Ga", "space_group": "P4/mmm", "property": "orbital make-up of the electronic states", "method": {"name": "r²SCAN, with Löwdin's projections of the states", "program": "our DFT code", "known_error": "In our tests on 61 crystals, our DFT code and VASP agreed within 0.05 eV on a centre and 1 point on a share nine times in ten, but another choice of orbitals often changes a share by 10 to 60% of itself, and typically moves a centre by 0.1 eV, or by 0.3 for an early metal's d and 0.7 for a metal's p."}, "notes": ["Our DFT code projects the states on free atoms' orbitals, made orthogonal by Löwdin's method, and our own script averages over energy, so counts and shares are approximate.", "A shell's centre is the mean energy of the middle 80% of its filled states, over all its element's atoms, and its marks are the means around their 10% and 90% points. Its count includes its share of the bonds, so a formally empty shell has one too.", "Energies are from the Fermi level, and states are counted down to −12 eV, or −17 for Y 4d, Ga 4s and Ga 4p. A shell may have gaps between its marks, so its centre is a mean and needn't be a level. Weight in a distant band can pull a mark far out, and the centre too.", "Densities of states are of both spins, and are converged to about 5%, except beside narrow peaks and in dips. Those at the Fermi level are averaged over about 0.1 eV, so beside a steep edge they take in its tail.", "The rest of the states lies in shells that aren't named, such as most elements' outer s, or in no orbital, as between the atoms. Most metals' empty p shells aren't projected on, so their neighbours' counts and shares take in part of that weight.", "The d shell of Y is wide enough to take in part of the neighbours' states, so its weight in the filled states and at the Fermi level can be too high."], "structure": {"cell": {"a": 4.076, "c": 15.944}, "sites": [["Y", "1a", 0, 0, 0], ["Y", "2g", 0, 0, 0.2583], ["Pd", "1c", 0.5, 0.5, 0], ["Pd", "1d", 0.5, 0.5, 0.5], ["Pd", "2h", 0.5, 0.5, 0.2581], ["Pd", "4i", 0, 0.5, 0.1289], ["Pd", "4i", 0, 0.5, 0.3882], ["Ga", "1b", 0, 0, 0.5]], "relaxed_in": "r²SCAN", "starting_structure": "a calculated one from the Alexandria database"}, "values": {"filled_shells": {"Y 4d": {"electrons_per_atom": 2.0, "centre_eV": -2.76, "lower_mark_eV": -4.4, "upper_mark_eV": -0.6}, "Pd 4d": {"electrons_per_atom": 9.3, "centre_eV": -2.59, "lower_mark_eV": -4.2, "upper_mark_eV": -0.9}, "Ga 4s": {"electrons_per_atom": 1.3, "centre_eV": -6.18, "lower_mark_eV": -8.2, "upper_mark_eV": -0.7}, "Ga 4p": {"electrons_per_atom": 1.9, "centre_eV": -3.9, "lower_mark_eV": -5.2, "upper_mark_eV": -1.4}}, "states_at_the_fermi_level_per_eV_per_atom": 0.57, "mean_states_per_eV_per_atom_in_ranges_from_the_fermi_level": {"−1.5 to 0 eV": 1.1, "−0.3 to 0 eV": 0.67, "0 to 0.3 eV": 0.33, "0 to 1.5 eV": 0.18}, "shares_at_the_fermi_level_percent": {"Pd 4d": 61, "Y 4d": 14, "Ga 4p": 2, "Ga 4s": 2, "the rest": 21}, "states_at_the_fermi_level_per_eV_per_atom_of_its_element": {"Y 4d": 0.42, "Pd 4d": 0.47, "Ga 4s": 0.15, "Ga 4p": 0.21}}, "ground_state": {"method": "r²SCAN", "program": "our DFT code", "energy_above_hull_meV_per_atom": 17, "magnetic_order": "none"}, "notes_on_the_results": {"notes": ["Within 1.5 eV of the Fermi level the density of states, per eV and atom and averaged over about 0.1 eV, is highest (1.79) at the lower end of that range. Within 1.5 eV of the Fermi level it is lowest (0.11) at +1.25 eV."]}, "run_times": {"this_property": ["Our DFT code, r²SCAN single point with density of states (16 atoms, 243 k-points, 1,280-point k-mesh for the density of states): 41 s on 16 vCPUs (AMD EPYC)."]}}